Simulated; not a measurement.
{"formula": "InAl3Sb4", "space_group": "P-43m", "property": "surface energy and band edges", "of": {"face": "(2 1 0)", "terminations": ["Sb, with InAl at 0.63 Å beneath it as cut", "Sb, with 2 Al at 0.68 Å beneath it as cut"]}, "method": {"name": "r²SCAN+rVV10 on a slab, with HSE06 for the band edges that are marked so", "program": "dft", "known_error": "In our tests on ten faces, ionisation energies were on average 0.4 eV off in HSE06 and 0.8 in r²SCAN, and up to 1.1 and 1.7 too low (MgO), and seven faces' affinities 0.3 and 0.4 eV off on average, and up to 0.9 and 1.2; the surface energy is untested."}, "notes": ["The band edges are the crystal's own, and leave out the face's states in the gap, which either side may hold.", "The cut parts a slightly buckled plane of atoms, and a face that ends in the whole plane can have very different values.", "The cut breaks 5.7 Al–Sb (2.68 Å) and 3.4 In–Sb (2.79 Å) bonds per nm², for the two new faces together.", "The slab's two sides differ, so its energy and stress are their means, and any pair of numbers is in the order of the terminations.", "The slab is bare and stoichiometric. A learned potential (PET-OMat) chose its cut and starting positions, from which r²SCAN+rVV10 relaxed it, with its middle held. A reconstruction may have been missed.", "The remaining notes are on the crystal's structure and ground state.", "Without spin–orbit coupling, a narrow gap in r²SCAN+rVV10 of a compound of Sb, Te, Hg or Tl can be too wide as well as too narrow.", "With spin–orbit coupling a gap in r²SCAN+rVV10 is usually too narrow, so it needn't be nearer the real one than the gap without."], "caution": "Some of these results are doubtful; see the notes after them.", "structure": {"cell": {"a": 6.245}, "sites": [["In", "1a", 0, 0, 0], ["Al", "3c", 0, 0.5, 0.5], ["Sb", "4e", 0.2582, 0.2582, 0.2582]], "relaxed_in": "r²SCAN+rVV10", "starting_structure": "an ordered model of a disordered alloy, made by putting other elements into a structure from the Materials Project or the Crystallography Open Database and relaxing it with the learned potential PET-OMat", "slab": {"atoms": 48, "thickness_A": 16.8, "surface_cell": {"a": 6.24, "b": 13.96, "gamma": 90.0}}}, "values": {"mean_surface_energy_J_per_m2": 0.88, "ionisation_energy_eV": [4.61, 4.8], "electron_affinity_eV": [3.42, 3.62], "ionisation_energy_hse06_eV": [4.7, 4.91], "electron_affinity_hse06_eV": [3.19, 3.4], "empty_surface_states_below_conduction_bottom_eV": 0.53, "mean_tensile_surface_stress_averaged_over_directions_N_per_m": 1.5, "outer_atoms_move_out_from_slab_middle_A": [{"Sb": -0.18}, {"Sb": -0.24}]}, "ground_state": {"method": "r²SCAN+rVV10", "program": "dft", "energy_above_hull_meV_per_atom": 6, "magnetic_order": "none"}, "notes_on_the_results": {"notes": ["Relaxing forms new In–Al bonds of 2.93 Å.", "It moves Al atoms by up to 1.5 Å, so the values are of a face that has rearranged, and may no longer end as it was cut.", "The values leave out spin–orbit coupling, which takes the crystal's gap from 1.18 to 0.97 eV, and can move both band edges.", "Another cut of this face, which the learned potential puts about as low or lower, wasn't calculated to the end or failed a check."]}, "run_times": {"this_property": ["The learned potential PET-OMat, first guess at the structure, which DFT may not use (8 atoms): 9 s on 4 vCPUs (AMD EPYC).", "The learned potential PET-OMat, screening and relaxations of candidate slabs, 4 runs (at most 128 atoms): from 56 s (1 face) to 3.4 min (9 faces) on 16 vCPUs (Intel Xeon), summing to 6.6 min.", "r²SCAN+rVV10 single point, 24 runs: from 14 s (24 atoms, 25 k-points, cell with vacuum) to 4.1 min (80 atoms, 28 k-points, cell with vacuum) on 16 vCPUs (AMD EPYC), summing to 22 min.", "r²SCAN+rVV10 single point, 16 runs: from 6 s (8 atoms, 4×4×4 k-mesh) to 74 s (8 atoms, 882 k-points) on 4 vCPUs (AMD EPYC), summing to 5.9 min.", "r²SCAN+rVV10 relaxation in a fixed cell, 8 runs (cell with vacuum): from 16 s (16 atoms, 9 k-points, 8 steps) to 70 s (48 atoms, 8 k-points, 7 steps) on 16 vCPUs (AMD EPYC), summing to 5.4 min.", "r²SCAN+rVV10 single point with band energies, 4 runs (cell with vacuum): from 26 s (24 atoms, 25 k-points, bands at 13 k-points) to 2.0 min (48 atoms, 15 k-points, bands at 17 k-points) on 16 vCPUs (AMD EPYC), summing to 4.9 min.", "r²SCAN+rVV10 single point with band energies, 2 runs (8 atoms, bands at 1 k-point): 7 s (54 k-points) and 7 s (32 k-points) on 4 vCPUs (AMD EPYC).", "HSE06 single point (8 atoms, 54 k-points): 11 s on 16 vCPUs (AMD EPYC).", "HSE06 single point, 4 runs (cell with vacuum): from 2.5 min (16 atoms, 9 k-points) to 19 min (32 atoms, 6 k-points) on 16 vCPUs (AMD EPYC), summing to 39 min.", "Together these used 21 vCPU-hours.", "These runs were for 8 cuts of its faces together."]}}